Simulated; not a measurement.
{"formula": "Ag2V3PoS6", "space_group": "P-62m", "property": "Bader charges", "method": {"name": "r²SCAN, with Bader's analysis of the density", "program": "our DFT code", "known_error": "In our tests on over 100 crystals, our DFT code's and VASP's mean charges of an element differed by 0.01 e in the median, and by about 0.3 e at most, in perchlorates, where our DFT code's match a calculation with all the electrons."}, "notes": ["A Bader charge is not an oxidation state: in a salt it's usually smaller, and in an alloy it also counts how the atoms share the space.", "Our own script averages the atoms' charges, and gives any maximum of the density on a bond between two like atoms of a non-metal or metalloid to those atoms.", "The values leave out spin–orbit coupling.", "The remaining notes are on the crystal's structure and ground state.", "Nearly all the compounds of Po from which the hull is built are copies of like elements' compounds, so a missing competing phase is likelier than usual.", "Without spin–orbit coupling, the gap in r²SCAN of a compound of Pb, Bi or Po can be far wider than the real one, as it is in PbTe and Bi₂Te₃.", "r²SCAN can choose the wrong magnetic order, or give one to a crystal that really has none."], "caution": "The crystal's structure or ground state is in some doubt; see the notes after the results.", "structure": {"cell": {"a": 5.603, "c": 8.131}, "sites": [["Ag", "2c", "1/3", "2/3", 0], ["V", "3g", 0.3442, 0, 0.5], ["Po", "1a", 0, 0, 0], ["S", "2e", 0, 0, 0.332], ["S", "4h", "1/3", "2/3", 0.3186]], "relaxed_in": "r²SCAN", "starting_structure": "a calculated one, made by putting other elements into a structure from the Materials Project or the Crystallography Open Database, with its cell estimated from like compounds, by learned potentials and a fit to DFT's volumes"}, "values": {"mean_charges_e": {"Ag": 0.3, "V": 1.46, "Po": 0.27, "S": -0.87}, "mean_basin_volumes_Å3": {"Ag": 20.8, "V": 9.1, "Po": 30.4, "S": 20.3}}, "ground_state": {"method": "r²SCAN", "program": "our DFT code", "energy_above_hull_meV_per_atom": 0, "magnetic_order": "antiferromagnetic"}, "notes_on_the_results": {"notes": ["The remaining notes are on the crystal's structure and ground state.", "In its magnetic order, a distortion shifts atoms by up to 0.02 Å, which is averaged out in the structure that is given.", "The ground state's band edges weren't searched for again with spin–orbit coupling, so its gap with that may be too wide."]}, "run_times": {"this_property": ["Our DFT code, r²SCAN single point with Bader charges (24 atoms, 90 k-points, spin-polarised): 70 s on 16 vCPUs (AMD EPYC)."]}}